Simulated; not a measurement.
{"formula": "CsOH·3H2O", "space_group": "P2_1/c", "property": "self-trapping of a carrier as a small polaron", "of": {"carrier": "electron"}, "method": {"name": "r²SCAN+rVV10 supercell at one k-point, searched from several distortions in PBEsol, with the carrier's self-interaction avoided by taking its energy from an orbital of the distorted, neutral cell and its forces from a run with a twentieth of it", "program": "VASP 6.6.1, with our DFT code for the permittivities", "known_error": "In 34 cases in oxides and halides, of which only three were free holes, it agreed with measurement on whether a carrier traps itself."}, "notes": ["Only a few of the crystal's bonds and sites were distorted, so a trap elsewhere isn't ruled out.", "The remaining notes are on the crystal's structure and ground state.", "The gap in r²SCAN+rVV10 is typically 20 to 30% too narrow, by our tests."], "structure": {"cell": {"a": 8.597, "b": 5.923, "c": 12.125, "beta": 127.78}, "sites": [["Cs", "4e", 0.1822, 0.1578, 0.2428], ["O", "4e", 0.002, 0.7067, 0.0973], ["O", "4e", 0.2696, 0.6281, 0.4361], ["O", "4e", 0.3042, 0.5345, 0.111], ["O", "4e", 0.4957, 0.1831, 0.1369], ["H", "4e", 0.1129, 0.1207, 0.4807], ["H", "4e", 0.1152, 0.6448, 0.1048], ["H", "4e", 0.3013, 0.6491, 0.0518], ["H", "4e", 0.3419, 0.5129, 0.5102], ["H", "4e", 0.3532, 0.6577, 0.4073], ["H", "4e", 0.4294, 0.6295, 0.263], ["H", "4e", 0.4235, 0.1724, 0.6268]], "relaxed_in": "r²SCAN+rVV10", "starting_structure": "a measured one from the Crystallography Open Database"}, "values": {"trapping_energy_eV": 0.0}, "ground_state": {"method": "r²SCAN+rVV10", "program": "our DFT code", "energy_above_hull_meV_per_atom": 0, "magnetic_order": "none"}, "notes_on_the_results": {"notes": ["The supercell has 96 atoms, and its images lie 10.4 Å apart. In that cell, at one mean-value k-point, away from Γ, VASP relaxed five starting distortions with PBEsol, in which none bound the electron, and then the likeliest of them with r²SCAN+rVV10. In r²SCAN+rVV10, at that k-point, the undistorted cell's lowest empty orbital is 60% on O, 21% on Cs and 19% on H, counting only what lies within spheres about the atoms, which would miss much of it if it is s-like.", "No self-trapped electron was found. From the likeliest starting structure it spread too far to count as localised in both functionals, even when the forces that it exerts on the atoms were artificially increased. So the trapping energy is given as 0. A large polaron, wider than the cell, isn't ruled out.", "A starting distortion around a single atom was calculated for Cs and H, and for no other element. A lower state may have been missed, since the starting structures covered three of the seven sites of H.", "The remaining notes are on the crystal's structure and ground state.", "Its volume ends 6% smaller than in the measured structure from which it began. The calculation leaves out thermal and zero-point expansion."]}, "run_times": {"this_property": ["Our DFT code, r²SCAN single point, 2 runs (48 atoms): 7 s (24 k-points) and 13 s (80 k-points) on 16 vCPUs (AMD EPYC).", "Our DFT code, r²SCAN single point with band energies, 2 runs (48 atoms, 24 k-points): 8 s (bands at 21 k-points) and 16 s (bands at 72 k-points) on 16 vCPUs (AMD EPYC).", "Our DFT code, r²SCAN DFPT Γ-point phonons, permittivity and Born charges with their ground state (48 atoms, 24 k-points, further k-points of its own for the field's response): 74 s on 16 vCPUs (AMD EPYC)."]}}